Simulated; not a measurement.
{"formula": "TiPtCuGa", "space_group": "F-43m", "property": "plasma frequency and Fermi velocity", "method": {"name": "r²SCAN", "program": "The DFT code and BoltzTraP2 26.3.1", "known_error": "In our tests on 28 metals, its plasma frequencies missed the measured ones by 13% in the median and were mostly too high, most of all in the magnets Fe and FeSn, at 1.7 and 2.6 times the measured."}, "notes": ["BoltzTraP2 interpolated the bands from 286 irreducible k-points. The sums over the Fermi surface are at 300 K, without spin–orbit coupling. The plasma frequency is Drude's, unscreened. All electrons are taken to have one mean free path λ, which isn't calculated. Correlations that make electrons heavier are left out."], "structure": {"cell": {"a": 6.113}, "sites": [["Ti", "4a", 0, 0, 0], ["Pt", "4c", 0.25, 0.25, 0.25], ["Cu", "4d", 0.75, 0.75, 0.75], ["Ga", "4b", 0.5, 0.5, 0.5]], "relaxed_in": "r²SCAN", "starting_structure": "a calculated one from the Open Quantum Materials Database"}, "values": {"plasma_frequency_eV": 1.86, "rms_fermi_velocity_1e5_m_per_s": 2.46, "resistivity_times_mean_free_path_1e-16_ohm_m2": 36.1}, "ground_state": {"method": "r²SCAN", "program": "dft", "energy_above_hull_meV_per_atom": 48, "magnetic_order": "none"}, "notes_on_the_results": {"notes": ["On their own k-mesh, these sums have 0.31 states per eV and atom at the Fermi level."]}, "run_times": {"this_property": ["r²SCAN single point with band energies, 5 runs (4 atoms, 9×9×9 k-mesh): from 6 s (bands at 56 k-points) to 15 s (bands at 320 k-points) on 4 vCPUs (AMD EPYC), summing to 55 s.", "BoltzTraP2, band interpolation and Boltzmann transport, 3 runs (4 atoms, 3 bands): from 5 s (56 irreducible k-points) to 5 s (286 irreducible k-points) on 4 vCPUs (AMD EPYC), summing to 15 s.", "Together these used 4.7 vCPU-minutes."]}}